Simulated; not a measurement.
{"formula": "Cu13Zn3", "space_group": "P-6m2", "property": "orbital make-up of the electronic states", "method": {"name": "r²SCAN, with Löwdin's projections of the states", "program": "our DFT code", "known_error": "In our tests on 61 crystals, our DFT code and VASP agreed within 0.05 eV on a centre and 1 point on a share nine times in ten, but another choice of orbitals often changes a share by 10 to 60% of itself, and typically moves a centre by 0.1 eV, or by 0.3 for an early metal's d and 0.7 for a metal's p."}, "notes": ["Our DFT code projects the states on free atoms' orbitals, made orthogonal by Löwdin's method, and our own script averages over energy, so counts and shares are approximate.", "A shell's centre is the mean energy of the middle 80% of its filled states, over all its element's atoms, and its marks are the means around their 10% and 90% points. Its count includes its share of the bonds, so a formally empty shell has one too.", "In our tests against measurement (in arXiv:1505.05245 and arXiv:2007.11150), r²SCAN put the d states of Zn and Cd 1.6 to 3.2 eV too high.", "Energies are from the Fermi level, and states are counted down to −12 eV, or −17 for Zn 3d. A shell may have gaps between its marks, so its centre is a mean and needn't be a level. Weight in a distant band can pull a mark far out, and the centre too.", "Densities of states are of both spins, and are converged to about 5%, except beside narrow peaks and in dips. Those at the Fermi level are averaged over about 0.1 eV, so beside a steep edge they take in its tail."], "caution": "Some of these results are doubtful; see the notes after them.", "values": {"filled_shells": {"Cu 3d": {"electrons_per_atom": 9.8, "centre_eV": -3.16, "lower_mark_eV": -4.6, "upper_mark_eV": -2.0}, "Zn 3d": {"electrons_per_atom": 10.0, "centre_eV": -7.7, "lower_mark_eV": -7.9, "upper_mark_eV": -7.0}}, "states_at_the_fermi_level_per_eV_per_atom": 0.26, "mean_states_per_eV_per_atom_in_ranges_from_the_fermi_level": {"−1.5 to 0 eV": 0.33, "−0.3 to 0 eV": 0.27, "0 to 0.3 eV": 0.28, "0 to 1.5 eV": 0.26}, "shares_at_the_fermi_level_percent": {"Cu 3d": 27, "the rest": 73}, "states_at_the_fermi_level_per_eV_per_atom_of_its_element": {"Cu 3d": 0.085, "Zn 3d": 0.007}}, "structure": {"cell": {"a": 5.116, "c": 8.318}, "sites": [["Cu", "1a", 0, 0, 0], ["Cu", "3j", 0.4982, 0.5018, 0], ["Cu", "3k", 0.8351, 0.1649, 0.5], ["Cu", "6n", 0.1661, 0.8339, 0.2487], ["Zn", "1d", "1/3", "2/3", 0.5], ["Zn", "2i", "2/3", "1/3", 0.2495]], "relaxed_in": "r²SCAN", "starting_structure": "a calculated one from the Alexandria database"}, "ground_state": {"method": "r²SCAN", "program": "our DFT code", "energy_above_hull_meV_per_atom": 2, "magnetic_order": "none"}, "notes_on_the_results": {"notes": ["Within 1.5 eV of the Fermi level the density of states, per eV and atom and averaged over about 0.1 eV, is highest (0.47) at −1.45 eV. Within 1.5 eV of the Fermi level it is lowest (0.24) at +0.40 eV.", "The rest of the states lies in shells that aren't named, such as most elements' outer s, or in no orbital, as between the atoms. At the Fermi level it is so large that the named shells are a poor description. Most metals' empty p shells aren't projected on, so their neighbours' counts and shares take in part of that weight."]}, "run_times": {"this_property": ["Our DFT code, r²SCAN single point with density of states (16 atoms, 320 k-points, 1,800-point k-mesh for the density of states): 68 s on 16 vCPUs (Intel Xeon)."]}}